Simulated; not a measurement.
{"formula": "Rb2Cu2TiS4", "space_group": "P4_2/mcm", "property": "point defect", "of": {"defect": "Mg on Cu's site"}, "method": {"name": "HSE06 supercell at one k-point, with the atoms held where r²SCAN left them after a search in PBEsol, and corrected for its size", "program": "VASP 6.6.1, with our DFT code for the band gap and the permittivities, and pydefect 0.10.1 for the correction"}, "notes": ["Charges from +1 to −1 were calculated, in a supercell of 72 atoms whose images lie 11.2 Å apart. There, at one mean-value k-point, away from Γ, VASP relaxed eleven defect structures with PBEsol, and then, with r²SCAN, the best at each charge that the defect held. A relaxation stops, often at its first step in the second functional, once it is predicted to gain under 4 meV more in the first or 8 meV in the second, and that gain is counted. One that runs out of steps may have up to 50 meV left. The size correction (after Kumagai and Oba) uses a static permittivity of 7.1 to 8.1 by axis.", "Each charge's spin was chosen at a k-point that splits degenerate levels, and in PBEsol unless another came close there, so a higher one may be the true one. Only the nearest neighbours are listed, so longer bonds may be left out.", "The remaining notes are on the crystal's structure and ground state.", "r²SCAN puts Cu's and Ag's filled d levels too high, so such a compound's gap is typically 0.6 to 1.1 eV too narrow, and can close."], "caution": "Some of these results are doubtful; see the notes after them.", "values": {"host_band_gap_eV": 2.64, "stable_charges": [1, 0, -1], "further_charges_may_be_stable": true, "transition_levels": [{"charges": "+1/0", "above_valence_band_eV": 1.71, "below_conduction_band_eV": 0.92}, {"charges": "0/-1", "above_valence_band_eV": 2.25, "below_conduction_band_eV": 0.39}]}, "structure": {"cell": {"a": 5.591, "c": 13.294}, "sites": [["Rb", "4i", 0.2611, 0.2611, 0], ["Cu", "4e", 0, 0.5, 0.25], ["Ti", "2b", 0, 0, 0.25], ["S", "8o", 0.2387, 0.2387, 0.3454]], "relaxed_in": "r²SCAN", "starting_structure": "a measured one from the Crystallography Open Database"}, "ground_state": {"method": "r²SCAN", "program": "our DFT code", "energy_above_hull_meV_per_atom": 0, "magnetic_order": "none"}, "notes_on_the_results": {"notes": ["VASP then ran HSE06 on four of the defect's structures and on the perfect cell, with the atoms held. Those are the states that were stable in r²SCAN or might become so, and the hybrid hasn't tested any other charge. The valence-band top is the perfect cell's highest level, moved by r²SCAN's step from its k-point to the true top, and the gap of 2.6 eV is HSE06's by our DFT code.", "As the Fermi level rises through the gap, the defect's charge goes from +1 to 0, then −1. (+1/0) lies 1.71 eV above the valence-band top and 0.92 eV below the conduction-band bottom. (0/−1) lies 2.25 eV above the valence-band top and 0.39 eV below the conduction-band bottom.", "Counting from the valence-band top, the study from r²SCAN's energies, in the same gap, has (+1/0) at 1.65 eV. That study's energy at a charge of 0 isn't plain r²SCAN's, whose self-interaction tends to spread a carrier. The trapped electron's energy is taken from its orbital, as calculated in the same structure without that carrier.", "At a charge of +1, it has 4 S at 2.42 Å and 2 Ti at 2.92 Å, where Cu had 4 S at 2.35 Å and 2 Ti at 2.80 Å. At a charge of 0, with one unpaired electron and 93% of the atoms' spin on one Ti, it has 4 S at 2.40 to 2.47 Å and 2 Ti at 2.85 to 2.97 Å, where Cu had 4 S at 2.35 Å and 2 Ti at 2.80 Å. At a charge of −1, with two unpaired electrons and 93% of the atoms' spin on two Ti, it has 4 S at 2.44 Å and 2 Ti at 2.89 Å, where Cu had 4 S at 2.35 Å and 2 Ti at 2.80 Å.", "With self-interaction taken out, the study in r²SCAN traps an electron 0.99 eV from the conduction-band bottom, at a charge of 0. Methods can differ by half an eV or more on such a carrier, even on one structure.", "No starting structure put a second electron into the first one's distortion, so a state with two may lie lower than any here, which would deepen its level or add one.", "HSE06 often makes so wide a gap too narrow, by a few tenths of an eV or, in the widest, by over 2 eV, so levels may lie further from one edge or both than is given, and one just inside the true gap may be missed."], "on_the_method": {"known_error": "Twenty donors' levels were 0.13 eV from measured ones on average, but the eight deeper than 0.1 eV were 0.3 off and the worst 1.2."}}, "run_times": {"this_property": ["Our DFT code, r²SCAN single point (18 atoms, 32 k-points): 9 s on 4 vCPUs (AMD EPYC).", "Our DFT code, HSE06 single point with band energies (18 atoms, 32 k-points, bands at 1 k-point): 68 s on 16 vCPUs (Intel Xeon).", "Our DFT code, r²SCAN single point with band energies (18 atoms, 64 k-points, bands at 4 k-points): 28 s on 4 vCPUs (Intel Xeon).", "Our DFT code, r²SCAN DFPT Γ-point phonons, permittivity and Born charges with their ground state (18 atoms, 32 k-points, further k-points of its own for the field's response): 53 s on 16 vCPUs (Intel Xeon).", "pydefect, finite-size charge corrections, 18 runs: 2 to 4 s each on 4 vCPUs (AMD EPYC), summing to 42 s.", "Its runs, timed or not, include those on the perfect crystal, and the semilocal search for the defect's structures."]}}